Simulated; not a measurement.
{"formula": "Mg4Pd2Zn3", "space_group": "P-3m1", "property": "orbital make-up of the electronic states", "method": {"name": "r²SCAN, with Löwdin's projections of the states", "program": "our DFT code", "known_error": "In our tests on 61 crystals, our DFT code and VASP agreed within 0.05 eV on a centre and 1 point on a share nine times in ten, but another choice of orbitals often changes a share by 10 to 60% of itself, and typically moves a centre by 0.1 eV, or by 0.3 for an early metal's d and 0.7 for a metal's p."}, "notes": ["Our DFT code projects the states on free atoms' orbitals, made orthogonal by Löwdin's method, and our own script averages over energy, so counts and shares are approximate.", "A shell's centre is the mean energy of the middle 80% of its filled states, over all its element's atoms, and its marks are the means around their 10% and 90% points. Its count includes its share of the bonds, so a formally empty shell has one too.", "In our tests against measurement (in arXiv:1505.05245 and arXiv:2007.11150), r²SCAN put the d states of Zn and Cd 1.6 to 3.2 eV too high.", "Energies are from the Fermi level, and states are counted down to −12 eV, or −17 for Zn 3d. A shell may have gaps between its marks, so its centre is a mean and needn't be a level. Weight in a distant band can pull a mark far out, and the centre too.", "Densities of states are of both spins, and are converged to about 5%, except beside narrow peaks and in dips. Those at the Fermi level are averaged over about 0.1 eV, so beside a steep edge they take in its tail."], "caution": "Some of these results are doubtful; see the notes after them.", "structure": {"cell": {"a": 4.464, "c": 8.434}, "sites": [["Mg", "2c", 0, 0, 0.3238], ["Mg", "2d", "1/3", "2/3", 0.1119], ["Pd", "2d", "1/3", "2/3", 0.778], ["Zn", "1a", 0, 0, 0], ["Zn", "2d", "1/3", "2/3", 0.4666]], "relaxed_in": "r²SCAN", "starting_structure": "a calculated one from the Alexandria database"}, "values": {"filled_shells": {"Pd 4d": {"electrons_per_atom": 9.7, "centre_eV": -3.29, "lower_mark_eV": -4.3, "upper_mark_eV": -2.2}, "Zn 3d": {"electrons_per_atom": 10.0, "centre_eV": -7.69, "lower_mark_eV": -7.9, "upper_mark_eV": -7.3}}, "states_at_the_fermi_level_per_eV_per_atom": 0.27, "mean_states_per_eV_per_atom_in_ranges_from_the_fermi_level": {"−1.5 to 0 eV": 0.35, "−0.3 to 0 eV": 0.3, "0 to 0.3 eV": 0.24, "0 to 1.5 eV": 0.24}, "shares_at_the_fermi_level_percent": {"Pd 4d": 10, "the rest": 90}, "states_at_the_fermi_level_per_eV_per_atom_of_its_element": {"Pd 4d": 0.12, "Zn 3d": 0.004}}, "ground_state": {"method": "r²SCAN", "program": "our DFT code", "energy_above_hull_meV_per_atom": 79, "magnetic_order": "none"}, "notes_on_the_results": {"notes": ["Within 1.5 eV of the Fermi level the density of states, per eV and atom and averaged over about 0.1 eV, is highest (0.41) at the lower end of that range. Within 1.5 eV of the Fermi level it is lowest (0.22) at +0.30 eV.", "The rest of the states lies in shells that aren't named, such as most elements' outer s, or in no orbital, as between the atoms. At the Fermi level it is so large that the named shells are a poor description. Most metals' empty p shells aren't projected on, so their neighbours' counts and shares take in part of that weight."]}, "run_times": {"this_property": ["Our DFT code, r²SCAN single point with density of states (9 atoms, 405 k-points, 2,312-point k-mesh for the density of states): 15 s on 16 vCPUs (AMD EPYC)."]}}